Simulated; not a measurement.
{"formula": "C16H30N4O2S2", "space_group": "P-1", "property": "electric field gradients and quadrupole couplings", "method": {"name": "r²SCAN+rVV10", "program": "dft", "known_error": "In our tests on 74 crystals, 83 quadrupole couplings of various elements lay typically 10% from the measured ones, and within 25% four times in five, though small ones can be far off."}, "notes": ["The gradients are for atoms at rest. Vzz is the tensor's principal value of largest size. A coupling is the size of eQVzz/h, for the isotope's tabulated quadrupole moment Q (Stone, IAEA, INDC(NDS)-0833, 2021). A site's number counts its element's sites in the structure's order.", "Our tests had no ²H, and no ¹⁴N in a molecule. Where water or a CH₃, NH₃ or NH₄ group turns, a measured coupling is an average, and can be far smaller.", "The remaining notes are on the crystal's structure and ground state.", "In a crystal of molecules, the gap in r²SCAN+rVV10 was typically 35 to 45% narrower than by G₀W₀ in our tests."], "caution": "Some of these results are doubtful; see the notes after them.", "structure": {"cell": {"a": 4.8, "b": 6.289, "c": 15.396, "alpha": 86.06, "beta": 86.8, "gamma": 81.42}, "sites": [["C", "2i", 0.0224, 0.3898, 0.4809], ["C", "2i", 0.0704, 0.1582, 0.6213], ["C", "2i", 0.1671, 0.066, 0.777], ["C", "2i", 0.2145, 0.6548, 0.935], ["C", "2i", 0.2117, 0.2206, 0.5349], ["C", "2i", 0.3366, 0.8605, 0.909], ["C", "2i", 0.3987, 0.6161, 0.7123], ["C", "2i", 0.4521, 0.2406, 0.2361], ["H", "2i", 0.0021, 0.6654, 0.9116], ["H", "2i", 0.1157, 0.4021, 0.4146], ["H", "2i", 0.1817, 0.6649, 0.524], ["H", "2i", 0.2018, 0.632, 1.0058], ["H", "2i", 0.2103, 0.9977, 0.9386], ["H", "2i", 0.2575, 0.073, 0.4994], ["H", "2i", 0.2558, 0.5312, 0.7548], ["H", "2i", 0.2767, 0.7097, 0.6615], ["H", "2i", 0.3421, 0.5129, 0.9087], ["H", "2i", 0.3185, 0.3395, 0.1894], ["H", "2i", 0.3136, 0.1506, 0.2781], ["H", "2i", 0.4136, 0.2732, 0.5452], ["H", "2i", 0.4543, 0.1223, 0.6751], ["H", "2i", 0.4458, 0.505, 0.3177], ["H", "2i", 0.4471, 0.1512, 0.0702], ["O", "2i", 0.181, 0.8618, 0.3736], ["N", "2i", 0.2446, 0.1166, 0.6891], ["N", "2i", 0.3475, 0.9087, 0.8148], ["S", "2i", 0.1147, 0.7965, 0.1734]], "relaxed_in": "r²SCAN+rVV10", "starting_structure": "a measured one from the Crystallography Open Database"}, "values": {"sites": {"C1": {"Vzz_1e21_V_per_m2": 0.69, "asymmetry": 0.85}, "C2": {"Vzz_1e21_V_per_m2": 3.8, "asymmetry": 0.63}, "C3": {"Vzz_1e21_V_per_m2": -2.06, "asymmetry": 0.7}, "C4": {"Vzz_1e21_V_per_m2": 0.75, "asymmetry": 0.46}, "C5": {"Vzz_1e21_V_per_m2": 0.89, "asymmetry": 0.62}, "C6": {"Vzz_1e21_V_per_m2": 3.47, "asymmetry": 0.36}, "C7": {"Vzz_1e21_V_per_m2": 0.87, "asymmetry": 0.2}, "C8": {"Vzz_1e21_V_per_m2": 3.51, "asymmetry": 0.28}, "H1": {"Vzz_1e21_V_per_m2": 2.85, "asymmetry": 0.02, "isotope": "2H", "quadrupole_coupling_size_MHz": 0.197, "highest_NQR_line_MHz": 0.149}, "H2": {"Vzz_1e21_V_per_m2": 2.73, "asymmetry": 0.03, "isotope": "2H", "quadrupole_coupling_size_MHz": 0.189, "highest_NQR_line_MHz": 0.143}, "H3": {"Vzz_1e21_V_per_m2": 2.75, "asymmetry": 0.03, "isotope": "2H", "quadrupole_coupling_size_MHz": 0.19, "highest_NQR_line_MHz": 0.144}, "H4": {"Vzz_1e21_V_per_m2": 2.79, "asymmetry": 0.03, "isotope": "2H", "quadrupole_coupling_size_MHz": 0.193, "highest_NQR_line_MHz": 0.146}, "H5": {"Vzz_1e21_V_per_m2": 2.69, "asymmetry": 0.06, "isotope": "2H", "quadrupole_coupling_size_MHz": 0.186, "highest_NQR_line_MHz": 0.142}, "H6": {"Vzz_1e21_V_per_m2": 2.64, "asymmetry": 0.02, "isotope": "2H", "quadrupole_coupling_size_MHz": 0.182, "highest_NQR_line_MHz": 0.138}, "H7": {"Vzz_1e21_V_per_m2": 2.73, "asymmetry": 0.03, "isotope": "2H", "quadrupole_coupling_size_MHz": 0.189, "highest_NQR_line_MHz": 0.143}, "H8": {"Vzz_1e21_V_per_m2": 2.85, "asymmetry": 0.03, "isotope": "2H", "quadrupole_coupling_size_MHz": 0.197, "highest_NQR_line_MHz": 0.149}, "H9": {"Vzz_1e21_V_per_m2": 2.79, "asymmetry": 0.03, "isotope": "2H", "quadrupole_coupling_size_MHz": 0.193, "highest_NQR_line_MHz": 0.146}, "H10": {"Vzz_1e21_V_per_m2": 2.71, "asymmetry": 0.07, "isotope": "2H", "quadrupole_coupling_size_MHz": 0.188, "highest_NQR_line_MHz": 0.144}, "H11": {"Vzz_1e21_V_per_m2": 2.64, "asymmetry": 0.07, "isotope": "2H", "quadrupole_coupling_size_MHz": 0.182, "highest_NQR_line_MHz": 0.14}, "H12": {"Vzz_1e21_V_per_m2": 2.68, "asymmetry": 0.05, "isotope": "2H", "quadrupole_coupling_size_MHz": 0.185, "highest_NQR_line_MHz": 0.141}, "H13": {"Vzz_1e21_V_per_m2": 3.0, "asymmetry": 0.21, "isotope": "2H", "quadrupole_coupling_size_MHz": 0.207, "highest_NQR_line_MHz": 0.166}, "H14": {"Vzz_1e21_V_per_m2": 2.78, "asymmetry": 0.04, "isotope": "2H", "quadrupole_coupling_size_MHz": 0.192, "highest_NQR_line_MHz": 0.146}, "H15": {"Vzz_1e21_V_per_m2": 2.69, "asymmetry": 0.06, "isotope": "2H", "quadrupole_coupling_size_MHz": 0.186, "highest_NQR_line_MHz": 0.142}, "O": {"Vzz_1e21_V_per_m2": -15.1, "asymmetry": 0.26, "isotope": "17O", "quadrupole_coupling_size_MHz": 9.33, "highest_NQR_line_MHz": 2.76}, "N1": {"Vzz_1e21_V_per_m2": -7.36, "asymmetry": 0.39, "Vzz_axis": "at 88° to the line to its nearest atom, an H", "isotope": "14N", "quadrupole_coupling_size_MHz": 3.64, "highest_NQR_line_MHz": 3.08}, "N2": {"Vzz_1e21_V_per_m2": -7.24, "asymmetry": 0.13, "Vzz_axis": "at 87° to its shortest bond (to C)", "isotope": "14N", "quadrupole_coupling_size_MHz": 3.58, "highest_NQR_line_MHz": 2.8}, "S": {"Vzz_1e21_V_per_m2": -19.9, "asymmetry": 0.99, "isotope": "33S", "quadrupole_coupling_size_MHz": 33.4, "highest_NQR_line_MHz": 19.2}}}, "ground_state": {"method": "r²SCAN+rVV10", "program": "dft", "energy_above_hull_meV_per_atom": 122, "magnetic_order": "none"}, "notes_on_the_results": {"notes": ["By Löwdin's projections, N1's p orbital along the axis of Vzz holds 1.59 electrons, and the two across it 1.24 each on average; N2's p orbital along the axis of Vzz holds 1.51 electrons, and the two across it 1.18 each on average. These counts move charge from anions to cations, so they compare only between sites with like neighbours, and to about 0.03 electron. In our tests such counts followed large changes of a gradient, but not always those of about 10%.", "Where the asymmetry is near 1, Vzz's sign and axis say little."]}, "run_times": {"this_property": ["r²SCAN+rVV10 single point with electric field gradients (54 atoms, 96 k-points): 19 s on 16 vCPUs (AMD EPYC).", "r²SCAN+rVV10 single point (54 atoms, 96 k-points): 31 s on 16 vCPUs (AMD EPYC).", "Together these used 13 vCPU-minutes."]}}